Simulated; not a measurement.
{"subject": "Diffusion of Na along the Σ11 (113)[1-10] symmetric tilt boundary of Ir (fcc)", "series": ["Solutes and the host's own atoms diffusing along the Σ11 (113)[1-10] symmetric tilt boundary of Ir (fcc), in which the moving element changes", "Diffusion of Na along grain boundaries of Ir (fcc), in which the boundary changes", "Diffusion of Na along the Σ11 (113)[1-10] symmetric tilt boundary of metals, in which the host changes"], "method": "Plane-wave PAW r²SCAN, at a cutoff of 570 eV, with no spin–orbit coupling, zero-point energy, tunnelling or entropy. The periodic cell has 154 sites and one defect, 9.0 Å from its images. Its size is fixed, as are the atoms at its second boundary, 12.9 Å away. The perfect crystal's cell has 108 sites, and meshes that are about as dense. A learned potential proposed the defect's forms and the hops between them, some of several atoms at once, within about 4.5 Å of the boundary. An optimiser of ours then relaxed on r²SCAN's forces the forms that might be lowest, and the forms and saddles of the lowest routes, aiming at 0.03 eV/Å, on 4 k-points and with a Gaussian smearing of 0.25 eV. Those runs had no spin. It passed by those of the host's hops that the potential, corrected by the case's DFT results, put about 0.3 eV or more under their route's top. Hops in which atoms pass from site to site in a ring round the cell were left out. Each relaxed hop was traced from end to end, in steps that move no atom by more than about 1 Å, so a short one may have no points but its ends and its top. No frequencies were calculated. Each energy is a single point on 28 k-points, with a search for lower electronic states, extrapolated from a smearing of 0.15 eV. There the program solves a few k-points and interpolates to the rest, and the search's trials take a coarser mesh. The other methods are such single points on r²SCAN's deciding structures, on 28 k-points, scaled to their own volume of Ir: PBEsol (330 eV, lengths × 0.9959) and RPBE (330 eV, lengths × 1.011). Lengths, charges and moments are r²SCAN's. A route is a chain of hops that carries Na on without end, at least partly along the named direction, and its migration barrier is its highest point over that defect's lowest form. A guest and its vacancy or extra atom travel together, within about half the cell's width, so routes on which they part are left out. Each activation energy counts from the lowest state in its own cell, so where the boundary binds the mover it can have a higher one than the crystal and still carry more. An activation energy adds the cost of forming that defect from the lowest state of Na in the same cell, with the host's atoms taken from or given to the perfect crystal.", "known_errors": "In random cases without a gap, a second search, twice as hard and on another potential, changed the easiest direction's value by 0.03 eV on average (2% of the mean value), and by over 0.1 eV in 4 of 32, and the other direction's by 0.02 eV on average (1% of the mean value), and by over 0.1 eV in 3 of 32. In tests, mostly of metals' grain boundaries, a new search in a cell of about twice the area changed the easiest direction's value by 0.15 eV on average (8% of the mean value), and by over 0.1 eV in 7 of 12, and the other direction's by 0.13 eV on average (6% of the mean value), and by over 0.1 eV in 3 of 11. One ordered boundary or interface at 0 K isn't a real one, which is more disordered and has many routes.", "lab_check": "This sort missed its lab check, of activation energies in metals. Differences between guests in one metal were off by 0.41 eV, or 148% of their measured size. Differences between metals' self-diffusion were off by 0.50 eV, or 54% of their measured size. Most guests' measurements are of the triple product, which includes segregation, and were compared with the route's top over the guest in the perfect crystal. The median of three of our higher-energy boundaries stood for a polycrystal. Each was taken in its easiest direction, though a real polycrystal needs the harder ones too.", "clean_boundary": {"method": "r²SCAN", "crystal": "fcc", "sigma": 11, "disorientation_deg": 50.48, "energy_J_m2": 0.605, "excess_volume_A": 0.13, "work_of_separation_J_m2": 5.66, "roomiest_hole_radius_A": 2.08, "roomiest_hole_radius_in_the_bulk_A": 1.92, "repeat_in_coincidence_cells": 1, "found_by": "A search of 2,755 trials on interatomic potentials, ranked by the learned PET-MAD, varied the grains' slide, the boundary's number of atoms and its repeat, at the crystal's composition. r²SCAN relaxed the lowest candidates, and this is the lowest of those that ended soundly, or the simplest that ties with it."}, "in_the_perfect_crystal": [{"defect": "Na on a site", "searched": {"PET-MAD": {"starts": 5, "forms": 1}, "r²SCAN": {"forms": 1}}, "forms": [{"form": "A", "Na": {"neighbours_A": {"Ir": [2.74, 2.74, 2.74, 2.74, 2.74, 2.74, 2.74, 2.74, 2.74, 2.74, 2.74, 2.74]}, "next_atom_beyond_those_A": 3.82, "Voronoi_volume_A3": 14.6, "from_the_nearest_Ir_site_A": 0.0, "Bader_charge_e": 0.76}, "over_the_lowest_form_eV": {"r²SCAN": 0.0}}], "lowest_form_over_the_lowest_state_of_Na_here_eV": {"r²SCAN": 0.0, "PBEsol": 0.0, "RPBE": 0.0}}, {"defect": "Na in place of Ir, with one Ir vacancy", "searched": {"PET-MAD": {"starts": 20, "forms": 4, "paths": 8}, "r²SCAN": {"forms": 3, "paths": 2}}, "forms": [{"form": "A", "Na": {"neighbours_A": {"Ir": [2.73, 2.73, 2.73, 2.73, 2.75, 2.75, 2.76, 2.76, 2.76, 2.76, 2.79, 2.8]}, "next_atom_beyond_those_A": 3.78, "Voronoi_volume_A3": 14.8, "from_the_nearest_Ir_site_A": 0.04, "Bader_charge_e": 0.76}, "emptiest_Ir_site_before_it_was_emptied": {"neighbours_A": {"Ir": [2.72, 2.72, 2.72, 2.72, 2.72, 2.72, 2.72, 2.72, 2.72, 2.72, 2.72, 2.72]}, "next_atom_beyond_those_A": 3.84, "Voronoi_volume_A3": 14.2}, "nearest_atom_to_that_site_now_A": 2.61, "Na_to_that_A": 5.4, "over_the_lowest_form_eV": {"r²SCAN": 0.0}}, {"form": "B", "Na": {"neighbours_A": {"Ir": [2.68, 2.68, 2.68, 2.68, 2.74, 2.74, 2.85, 2.85, 2.85, 2.85, 2.94]}, "next_atom_beyond_those_A": 3.61, "Voronoi_volume_A3": 16.5, "from_the_nearest_Ir_site_A": 0.24, "Bader_charge_e": 0.77}, "emptiest_Ir_site_before_it_was_emptied": {"neighbours_A": {"Ir": [2.72, 2.72, 2.72, 2.72, 2.72, 2.72, 2.72, 2.72, 2.72, 2.72, 2.72, 2.72]}, "next_atom_beyond_those_A": 3.84, "Voronoi_volume_A3": 14.2}, "nearest_atom_to_that_site_now_A": 2.48, "Na_to_that_A": 2.48, "over_the_lowest_form_eV": {"r²SCAN": 0.05}}, {"form": "C", "Na": {"neighbours_A": {"Ir": [2.74, 2.74, 2.74, 2.74, 2.75, 2.75, 2.75, 2.75, 2.75, 2.75, 2.76, 2.76]}, "next_atom_beyond_those_A": 3.81, "Voronoi_volume_A3": 14.6, "from_the_nearest_Ir_site_A": 0.01, "Bader_charge_e": 0.76}, "emptiest_Ir_site_before_it_was_emptied": {"neighbours_A": {"Ir": [2.72, 2.72, 2.72, 2.72, 2.72, 2.72, 2.72, 2.72, 2.72, 2.72, 2.72, 2.72]}, "next_atom_beyond_those_A": 3.84, "Voronoi_volume_A3": 14.2}, "nearest_atom_to_that_site_now_A": 2.65, "Na_to_that_A": 4.7, "over_the_lowest_form_eV": {"r²SCAN": 0.11}}], "lowest_form_over_the_lowest_state_of_Na_here_eV": {"r²SCAN": 1.6, "PBEsol": 1.83, "RPBE": 1.48}, "main_hops": [{"hop": 1, "between_forms": ["B", "B"], "atoms_that_move_A": [["Na", 2.24]], "Na_at_the_top": {"neighbours_A": {"Ir": [2.51, 2.51, 2.51, 2.51]}, "next_atom_beyond_those_A": 3.0, "Voronoi_volume_A3": 18.2, "Bader_charge_e": 0.77}, "top_over_its_two_ends_eV": {"r²SCAN": [0.61, 0.61]}, "top_over_the_lowest_form_eV": {"r²SCAN": 0.66}}, {"hop": 2, "between_forms": ["B", "C"], "atoms_that_move_A": [["Ir", 2.62]], "Ir_at_the_top": {"neighbours_A": {"Ir": [2.46, 2.48, 2.5, 2.52]}, "next_atom_beyond_those_A": 2.82, "Voronoi_volume_A3": 17.7, "Bader_charge_e": 0.05}, "top_over_its_two_ends_eV": {"r²SCAN": [2.48, 2.41]}, "top_over_the_lowest_form_eV": {"r²SCAN": 2.53}}], "lowest_route_in_any_direction": {"hops_in_a_repeat": 7, "repeat_A": 2.72, "highest_hop": 2, "migration_barrier_eV": {"r²SCAN": 2.53, "PBEsol": 2.63, "RPBE": 2.33}}}, {"defect": "Na as an interstitial, or on a site beside an interstitial Ir atom", "not_calculated": "The learned potential put this defect's forms, and any routes that it found, over 1 eV above another's."}], "at_the_boundary": [{"defect": "Na on a site", "searched": {"PET-MAD": {"starts": 20, "forms": 4}, "r²SCAN": {"forms": 2}}, "forms": [{"form": "A", "Na": {"height_A": 0.0, "neighbours_A": {"Ir": [2.75, 2.75, 2.76, 2.76, 2.76, 2.76, 2.78, 2.78, 2.85, 2.85, 2.85, 2.85]}, "next_atom_beyond_those_A": 3.8, "Voronoi_volume_A3": 15.6, "from_the_nearest_Ir_site_A": 0.1, "Bader_charge_e": 0.77}, "over_the_lowest_form_eV": {"r²SCAN": 0.0}}], "lowest_form_over_the_lowest_state_of_Na_here_eV": {"r²SCAN": 0.0, "PBEsol": 0.0, "RPBE": 0.0}}, {"defect": "Na in place of Ir, with one Ir vacancy", "searched": {"PET-MAD": {"starts": 103, "forms": 88, "paths": 376}, "r²SCAN": {"forms": 12, "paths": 8, "further_tops_looked_at": 4}}, "forms": [{"form": "A", "Na": {"height_A": 0.01, "neighbours_A": {"Ir": [2.56, 2.68, 2.68]}, "next_atom_beyond_those_A": 3.0, "Voronoi_volume_A3": 19.5, "from_the_nearest_Ir_site_A": 1.29, "Bader_charge_e": 0.8}, "emptiest_Ir_site_before_it_was_emptied": {"height_A": 1.29, "neighbours_A": {"Ir": [2.58, 2.67, 2.67, 2.67, 2.67, 2.68, 2.72, 2.72, 2.76, 2.76, 2.8]}, "next_atom_beyond_those_A": 3.75, "Voronoi_volume_A3": 14.6}, "nearest_atom_to_that_site_now_A": 1.31, "Na_to_that_A": 1.31, "over_the_lowest_form_eV": {"r²SCAN": 0.0}}, {"form": "B", "Na": {"height_A": 1.2, "neighbours_A": {"Ir": [2.57, 2.62, 2.65, 2.69, 2.76, 2.8, 2.92, 2.96, 2.96, 3.12]}, "next_atom_beyond_those_A": 3.31, "Voronoi_volume_A3": 17.4, "from_the_nearest_Ir_site_A": 0.42, "Bader_charge_e": 0.77}, "emptiest_Ir_site_before_it_was_emptied": {"height_A": 1.29, "neighbours_A": {"Ir": [2.58, 2.67, 2.67, 2.67, 2.67, 2.68, 2.72, 2.72, 2.76, 2.76, 2.8]}, "next_atom_beyond_those_A": 3.75, "Voronoi_volume_A3": 14.6}, "nearest_atom_to_that_site_now_A": 2.31, "Na_to_that_A": 2.31, "over_the_lowest_form_eV": {"r²SCAN": 0.83}}, {"form": "C", "Na": {"height_A": 1.22, "neighbours_A": {"Ir": [2.57, 2.71, 2.74, 2.76, 2.76, 2.76, 2.78, 2.79, 2.79, 2.8, 2.82]}, "next_atom_beyond_those_A": 3.65, "Voronoi_volume_A3": 15.4, "from_the_nearest_Ir_site_A": 0.08, "Bader_charge_e": 0.76}, "emptiest_Ir_site_before_it_was_emptied": {"height_A": 1.29, "neighbours_A": {"Ir": [2.58, 2.67, 2.67, 2.67, 2.67, 2.68, 2.72, 2.72, 2.76, 2.76, 2.8]}, "next_atom_beyond_those_A": 3.75, "Voronoi_volume_A3": 14.6}, "nearest_atom_to_that_site_now_A": 2.49, "Na_to_that_A": 5.41, "over_the_lowest_form_eV": {"r²SCAN": 1.06}}, {"form": "D", "Na": {"height_A": 0.07, "neighbours_A": {"Ir": [2.72, 2.72, 2.74, 2.78, 2.78, 2.81, 2.81, 2.81, 2.84, 2.84, 2.86]}, "next_atom_beyond_those_A": 3.76, "Voronoi_volume_A3": 16.7, "from_the_nearest_Ir_site_A": 0.1, "Bader_charge_e": 0.77}, "emptiest_Ir_site_before_it_was_emptied": {"height_A": 1.29, "neighbours_A": {"Ir": [2.58, 2.67, 2.67, 2.67, 2.67, 2.68, 2.72, 2.72, 2.76, 2.76, 2.8]}, "next_atom_beyond_those_A": 3.75, "Voronoi_volume_A3": 14.6}, "nearest_atom_to_that_site_now_A": 2.55, "Na_to_that_A": 2.69, "over_the_lowest_form_eV": {"r²SCAN": 1.07}}, {"form": "E", "Na": {"height_A": 1.22, "neighbours_A": {"Ir": [2.57, 2.71, 2.72, 2.74, 2.75, 2.76, 2.76, 2.77, 2.77, 2.79, 2.79]}, "next_atom_beyond_those_A": 3.67, "Voronoi_volume_A3": 15.2, "from_the_nearest_Ir_site_A": 0.08, "Bader_charge_e": 0.76}, "emptiest_Ir_site_before_it_was_emptied": {"height_A": 1.29, "neighbours_A": {"Ir": [2.58, 2.67, 2.67, 2.67, 2.67, 2.68, 2.72, 2.72, 2.76, 2.76, 2.8]}, "next_atom_beyond_those_A": 3.75, "Voronoi_volume_A3": 14.6}, "nearest_atom_to_that_site_now_A": 2.51, "Na_to_that_A": 3.71, "over_the_lowest_form_eV": {"r²SCAN": 1.27}}, {"form": "F", "Na": {"height_A": 1.22, "neighbours_A": {"Ir": [2.57, 2.72, 2.72, 2.76, 2.76, 2.76, 2.77, 2.77, 2.78, 2.78, 2.78]}, "next_atom_beyond_those_A": 3.68, "Voronoi_volume_A3": 15.3, "from_the_nearest_Ir_site_A": 0.08, "Bader_charge_e": 0.76}, "emptiest_Ir_site_before_it_was_emptied": {"height_A": 0.0, "neighbours_A": {"Ir": [2.72, 2.72, 2.74, 2.74, 2.74, 2.74, 2.76, 2.76, 2.76, 2.76, 2.8, 2.8]}, "next_atom_beyond_those_A": 3.9, "Voronoi_volume_A3": 15.0}, "nearest_atom_to_that_site_now_A": 2.67, "Na_to_that_A": 4.73, "over_the_lowest_form_eV": {"r²SCAN": 1.36}}, {"form": "G", "Na": {"height_A": 1.14, "neighbours_A": {"Ir": [2.54, 2.69, 2.71, 2.73, 2.74, 2.78, 2.84, 2.87, 2.88, 2.88]}, "next_atom_beyond_those_A": 3.48, "Voronoi_volume_A3": 17.0, "from_the_nearest_Ir_site_A": 0.23, "Bader_charge_e": 0.77}, "emptiest_Ir_site_before_it_was_emptied": {"height_A": 0.0, "neighbours_A": {"Ir": [2.72, 2.72, 2.74, 2.74, 2.74, 2.74, 2.76, 2.76, 2.76, 2.76, 2.8, 2.8]}, "next_atom_beyond_those_A": 3.9, "Voronoi_volume_A3": 15.0}, "nearest_atom_to_that_site_now_A": 2.54, "Na_to_that_A": 2.54, "over_the_lowest_form_eV": {"r²SCAN": 1.36}}], "lowest_form_over_the_lowest_state_of_Na_here_eV": {"r²SCAN": 0.53, "PBEsol": 0.74, "RPBE": 0.44}, "main_hops": [{"hop": 1, "between_forms": ["D", "G"], "atoms_that_move_A": [["Na", 2.47]], "Na_at_the_top": {"height_A": 0.7, "neighbours_A": {"Ir": [2.46, 2.49, 2.51, 2.6, 2.91, 2.93, 2.93]}, "next_atom_beyond_those_A": 3.42, "Voronoi_volume_A3": 18.7, "Bader_charge_e": 0.77}, "top_over_its_two_ends_eV": {"r²SCAN": [0.91, 0.62]}, "top_over_the_lowest_form_eV": {"r²SCAN": 1.98}}, {"hop": 2, "between_forms": ["A", "E"], "atoms_that_move_A": [["Ir", 2.67], ["Na", 1.23]], "Na_at_the_top": {"height_A": 1.17, "neighbours_A": {"Ir": [2.52, 2.65, 2.69, 2.71, 2.73, 2.77, 2.79, 2.81, 2.82, 2.82, 2.9]}, "next_atom_beyond_those_A": 3.52, "Voronoi_volume_A3": 15.3, "Bader_charge_e": 0.76}, "top_over_its_two_ends_eV": {"r²SCAN": [2.3, 1.03]}, "top_over_the_lowest_form_eV": {"r²SCAN": 2.3}}, {"hop": 3, "between_forms": ["B", "E"], "atoms_that_move_A": [["Ir", 2.42]], "Ir_at_the_top": {"height_A": 0.09, "neighbours_A": {"Ir": [2.5, 2.56, 2.59, 2.79, 2.88, 3.02], "Na": [2.94]}, "next_atom_beyond_those_A": 3.24, "Voronoi_volume_A3": 18.6, "Bader_charge_e": 0.04}, "top_over_its_two_ends_eV": {"r²SCAN": [1.52, 1.09]}, "top_over_the_lowest_form_eV": {"r²SCAN": 2.36}}, {"hop": 4, "between_forms": ["C", "F"], "atoms_that_move_A": [["Ir", 2.76]], "Ir_at_the_top": {"height_A": 0.73, "neighbours_A": {"Ir": [2.39, 2.48, 2.49]}, "next_atom_beyond_those_A": 2.79, "Voronoi_volume_A3": 18.5, "Bader_charge_e": 0.11}, "top_over_its_two_ends_eV": {"r²SCAN": [2.18, 1.89]}, "top_over_the_lowest_form_eV": {"r²SCAN": 3.25}}], "lowest_route_along_[1-10]": {"hops_in_a_repeat": 5, "repeat_A": {"[1-10]": 2.72, "[33-2]": 0.0}, "highest_hop": 3, "migration_barrier_eV": {"r²SCAN": 2.36, "PBEsol": 2.35, "RPBE": 2.24}}, "lowest_route_along_[33-2]": {"hops_in_a_repeat": 15, "repeat_A": {"[1-10]": 1.36, "[33-2]": 4.51}, "highest_hop": 4, "migration_barrier_eV": {"r²SCAN": 3.25, "PBEsol": 3.36, "RPBE": 3.09}}}, {"defect": "Na as an interstitial, or on a site beside an interstitial Ir atom", "not_calculated": "The learned potential put this defect's forms, and any routes that it found, over 1 eV above another's."}], "result": {"in the perfect crystal": {"carried_in_r²SCAN_by": "Na in place of Ir, with one Ir vacancy", "activation_energy_eV": {"r²SCAN": 4.12, "PBEsol": 4.46, "RPBE": 3.81}}, "along [1-10]": {"carried_in_r²SCAN_by": "Na in place of Ir, with one Ir vacancy", "activation_energy_eV": {"r²SCAN": 2.89, "PBEsol": 3.09, "RPBE": 2.68}}, "along [33-2]": {"carried_in_r²SCAN_by": "Na in place of Ir, with one Ir vacancy", "activation_energy_eV": {"r²SCAN": 3.78, "PBEsol": 4.1, "RPBE": 3.53}}, "segregation_energy_eV_negative_if_bound": {"r²SCAN": -0.39, "PBEsol": -0.41, "RPBE": -0.42}, "easiest_top_over_the_lowest_state_in_the_perfect_crystal_eV": {"r²SCAN": 2.49, "PBEsol": 2.68, "RPBE": 2.26}, "easiest_direction_less_the_perfect_crystal_eV": {"r²SCAN": -1.24, "PBEsol": -1.37, "RPBE": -1.13}, "agreement": "The methods agree on the sign. In r²SCAN, PBEsol and RPBE the activation energy is lower along the boundary. They span 0.24 eV, or 18% of the largest.", "with_the_segregation_energy_counted": {"about": "That difference plus the segregation energy is the change in the activation energy of the flux of Na, while it's dilute and in equilibrium with the perfect crystal. A strongly bound one soon fills its sites, and then gains less.", "easiest_direction_less_the_perfect_crystal_eV": {"r²SCAN": -1.63, "PBEsol": -1.78, "RPBE": -1.55}, "agreement": "The methods agree on the sign. In r²SCAN, PBEsol and RPBE that flux has a lower activation energy along the boundary. They span 0.23 eV, or 13% of the largest."}, "log10_rates": {"about": "The common logarithm of (kT/h) exp(−E/kT), per second, with that activation energy as E. The prefactor is assumed, and entropies and correlation are left out, so it may be off by a few powers of ten.", "at_100_C": {"easiest direction": {"r²SCAN": -26.1, "PBEsol": -28.8, "RPBE": -23.3, "spread": 5.5}, "perfect crystal": {"r²SCAN": -42.8, "PBEsol": -47.3, "RPBE": -38.6, "spread": 8.7}}, "at_400_C": {"easiest direction": {"r²SCAN": -8.5, "PBEsol": -10.0, "RPBE": -6.9, "spread": 3.1}, "perfect crystal": {"r²SCAN": -17.7, "PBEsol": -20.2, "RPBE": -15.4, "spread": 4.8}}}}, "structures": {"of": "Na in place of Ir, with one Ir vacancy, at the boundary, relaxed in r²SCAN", "cell_A": [[9.5158, -4.5086, 0.0], [0.0, 9.0173, 0.0], [0.0, 0.0, 25.7641]], "boundary_at_z_A": 12.88, "symbols": "Ir Ir Ir Ir Ir Ir Ir Ir Ir Ir Ir Ir Ir Ir Ir Ir Ir Ir Ir Ir Ir Ir Ir Ir Ir Ir Ir Ir Ir Ir Ir Ir Ir Ir Ir Ir Ir Ir Ir Ir Ir Ir Ir Ir Ir Ir Ir Ir Ir Ir Ir Ir Ir Ir Ir Ir Ir Ir Ir Ir Ir Ir Ir Ir Ir Ir Ir Ir Ir Ir Ir Ir Ir Ir Ir Ir Ir Ir Ir Ir Ir Ir Ir Ir Ir Ir Ir Ir Ir Ir Ir Ir Ir Ir Ir Ir Ir Ir Ir Ir Ir Ir Ir Ir Ir Ir Ir Ir Ir Ir Ir Ir Ir Ir Ir Ir Ir Ir Ir Ir Ir Ir Ir Ir Ir Ir Ir Ir Ir Ir Ir Ir Ir Ir Ir Ir Ir Ir Ir Ir Ir Ir Ir Ir Ir Ir Ir Ir Ir Ir Ir Ir Na", "lowest_form_A": [[0.68, 2.23, 0.0], [2.04, 0.2, 1.29], [2.04, 0.2, 24.47], [2.04, 6.74, 0.0], [3.4, 4.71, 1.29], [3.4, 4.71, 24.47], [3.4, 2.23, 0.0], [4.76, 0.2, 1.29], [4.76, 0.2, 24.47], [4.76, 6.74, 0.0], [6.12, 4.71, 1.29], [6.12, 4.71, 24.47], [6.12, 2.23, 0.0], [7.48, 0.2, 1.29], [7.48, 0.2, 24.47], [7.48, 6.74, 0.0], [8.84, 4.71, 1.29], [8.84, 4.71, 24.47], [8.84, 2.23, 0.0], [10.2, 0.2, 1.29], [10.2, 0.2, 24.47], [2.04, 2.67, 2.35], [0.68, 0.62, 3.56], [3.39, 3.07, 4.7], [2.04, 1.02, 5.88], [2.04, 3.48, 7.04], [0.69, 1.44, 8.2], [3.38, 3.89, 9.37], [2.04, 1.88, 10.59], [3.47, 2.18, 12.88], [2.04, 1.88, 15.17], [3.38, 3.89, 16.39], [0.69, 1.44, 17.57], [2.04, 3.48, 18.72], [2.04, 1.02, 19.89], [3.4, 3.07, 21.06], [0.68, 0.62, 22.2], [2.04, 2.67, 23.42], [3.4, 7.18, 2.35], [2.04, 5.13, 3.56], [4.76, 7.58, 4.7], [3.4, 5.53, 5.88], [3.4, 7.98, 7.03], [2.04, 5.94, 8.24], [4.76, 8.39, 9.33], [3.38, 6.32, 10.56], [3.43, 8.82, 11.58], [4.72, 6.75, 12.88], [3.43, 8.82, 14.19], [3.38, 6.32, 15.2], [4.76, 8.39, 16.44], [2.04, 5.94, 17.53], [3.4, 7.98, 18.74], [3.4, 5.53, 19.89], [4.76, 7.58, 21.06], [2.04, 5.12, 22.2], [3.4, 7.18, 23.42], [4.76, 2.67, 2.35], [3.4, 0.62, 3.56], [6.11, 3.07, 4.71], [4.76, 1.02, 5.87], [4.75, 3.48, 7.03], [3.39, 1.44, 8.2], [6.12, 3.89, 9.33], [4.74, 1.86, 10.54], [4.75, 4.28, 11.6], [6.14, 2.27, 12.88], [4.76, 4.28, 14.16], [4.74, 1.86, 15.23], [6.12, 3.89, 16.43], [3.39, 1.44, 17.57], [4.75, 3.48, 18.73], [4.76, 1.02, 19.89], [6.11, 3.07, 21.05], [3.4, 0.62, 22.2], [4.76, 2.67, 23.42], [6.12, 7.18, 2.35], [4.76, 5.13, 3.56], [7.49, 7.58, 4.71], [6.12, 5.53, 5.87], [6.12, 7.98, 7.02], [4.76, 5.94, 8.2], [7.48, 8.4, 9.33], [6.11, 6.34, 10.55], [6.12, 8.81, 11.59], [7.46, 6.78, 12.88], [6.12, 8.81, 14.18], [6.11, 6.34, 15.22], [7.48, 8.4, 16.43], [4.76, 5.94, 17.56], [6.12, 7.98, 18.75], [6.12, 5.53, 19.89], [7.49, 7.58, 21.05], [4.76, 5.13, 22.2], [6.12, 7.18, 23.42], [7.48, 2.67, 2.35], [6.12, 0.62, 3.56], [8.84, 3.07, 4.7], [7.48, 1.02, 5.87], [7.48, 3.48, 7.02], [6.11, 1.42, 8.2], [8.84, 3.88, 9.33], [7.48, 1.83, 10.55], [7.48, 4.3, 11.59], [8.88, 2.24, 12.88], [7.48, 4.3, 14.18], [7.48, 1.83, 15.22], [8.84, 3.88, 16.44], [6.11, 1.42, 17.57], [7.48, 3.48, 18.74], [7.48, 1.02, 19.89], [8.84, 3.07, 21.06], [6.12, 0.62, 22.2], [7.48, 2.67, 23.42], [8.84, 7.18, 2.35], [7.48, 5.13, 3.56], [10.2, 7.58, 4.7], [8.84, 5.53, 5.87], [8.84, 7.99, 7.04], [7.48, 5.93, 8.2], [10.22, 8.4, 9.37], [8.85, 6.37, 10.54], [8.85, 8.79, 11.6], [10.13, 6.68, 12.88], [8.85, 8.79, 14.16], [8.85, 6.37, 15.23], [10.22, 8.4, 16.4], [7.48, 5.93, 17.57], [8.84, 7.99, 18.73], [8.84, 5.53, 19.89], [10.2, 7.58, 21.06], [7.48, 5.13, 22.2], [8.84, 7.18, 23.42], [10.2, 2.67, 2.35], [8.83, 0.62, 3.56], [11.56, 3.07, 4.7], [10.2, 1.02, 5.88], [10.2, 3.48, 7.02], [8.84, 1.43, 8.2], [11.56, 3.89, 9.34], [10.21, 1.81, 10.56], [10.17, 4.32, 11.57], [11.56, 2.5, 12.88], [10.17, 4.31, 14.19], [10.22, 1.81, 15.2], [11.56, 3.89, 16.42], [8.84, 1.43, 17.56], [10.2, 3.47, 18.74], [10.2, 1.02, 19.89], [11.56, 3.07, 21.06], [8.84, 0.62, 22.2], [10.2, 2.67, 23.42], [2.04, 4.45, 12.89]], "top_of_the_easiest_route_A": [[0.68, 2.23, 0.0], [2.04, 0.2, 1.29], [2.04, 0.2, 24.47], [2.04, 6.74, 0.0], [3.4, 4.71, 1.29], [3.4, 4.71, 24.47], [3.4, 2.23, 0.0], [4.76, 0.2, 1.29], [4.76, 0.2, 24.47], [4.76, 6.74, 0.0], [6.12, 4.71, 1.29], [6.12, 4.71, 24.47], [6.12, 2.23, 0.0], [7.48, 0.2, 1.29], [7.48, 0.2, 24.47], [7.48, 6.74, 0.0], [8.84, 4.71, 1.29], [8.84, 4.71, 24.47], [8.84, 2.23, 0.0], [10.2, 0.2, 1.29], [10.2, 0.2, 24.47], [2.04, 2.67, 2.34], [0.68, 0.62, 3.56], [3.39, 3.07, 4.69], [2.04, 1.03, 5.87], [2.03, 3.49, 7.03], [0.68, 1.43, 8.2], [3.42, 3.9, 9.27], [2.04, 1.83, 10.52], [3.43, 2.2, 12.93], [2.18, 4.31, 14.19], [2.06, 1.86, 15.21], [3.44, 3.88, 16.43], [0.7, 1.42, 17.56], [2.05, 3.48, 18.74], [2.05, 1.02, 19.9], [3.41, 3.07, 21.07], [0.68, 0.62, 22.2], [2.04, 2.67, 23.42], [3.4, 7.18, 2.35], [2.04, 5.13, 3.56], [4.75, 7.58, 4.7], [3.39, 5.54, 5.87], [3.39, 7.99, 7.02], [2.03, 5.94, 8.23], [4.75, 8.43, 9.33], [3.42, 6.39, 10.51], [3.39, 8.84, 11.6], [4.76, 6.85, 12.88], [3.42, 8.82, 14.18], [3.42, 6.35, 15.22], [4.77, 8.4, 16.44], [2.04, 5.94, 17.56], [3.4, 7.98, 18.74], [3.4, 5.53, 19.89], [4.76, 7.58, 21.06], [2.04, 5.13, 22.2], [3.4, 7.18, 23.42], [4.76, 2.67, 2.34], [3.4, 0.62, 3.56], [6.11, 3.07, 4.7], [4.75, 1.02, 5.86], [4.76, 3.48, 7.01], [3.4, 1.45, 8.19], [6.09, 3.89, 9.33], [4.72, 1.92, 10.57], [6.17, 2.17, 12.89], [4.86, 4.36, 12.79], [4.77, 1.85, 15.24], [6.1, 3.88, 16.43], [3.41, 1.44, 17.58], [4.76, 3.48, 18.74], [4.77, 1.02, 19.9], [6.12, 3.07, 21.07], [3.4, 0.62, 22.21], [4.76, 2.67, 23.42], [6.12, 7.18, 2.35], [4.76, 5.13, 3.56], [7.48, 7.58, 4.71], [6.12, 5.54, 5.87], [6.11, 7.99, 7.01], [4.76, 5.96, 8.22], [7.46, 8.39, 9.33], [6.1, 6.34, 10.55], [6.1, 8.83, 11.59], [7.48, 6.77, 12.88], [6.13, 8.82, 14.17], [6.12, 6.34, 15.23], [7.48, 8.39, 16.43], [4.76, 5.95, 17.55], [6.13, 7.98, 18.74], [6.12, 5.53, 19.89], [7.49, 7.58, 21.06], [4.76, 5.13, 22.2], [6.12, 7.18, 23.42], [7.48, 2.67, 2.35], [6.12, 0.62, 3.56], [8.82, 3.08, 4.72], [7.47, 1.03, 5.87], [7.47, 3.49, 7.03], [6.1, 1.44, 8.2], [8.81, 3.91, 9.34], [7.46, 1.86, 10.53], [7.38, 4.3, 11.6], [8.86, 2.24, 12.87], [7.38, 4.31, 14.16], [7.48, 1.85, 15.23], [8.82, 3.89, 16.42], [6.12, 1.44, 17.58], [7.48, 3.48, 18.74], [7.48, 1.02, 19.9], [8.83, 3.07, 21.05], [6.12, 0.62, 22.2], [7.48, 2.67, 23.42], [8.84, 7.18, 2.35], [7.47, 5.13, 3.56], [10.2, 7.58, 4.71], [8.84, 5.54, 5.87], [8.82, 8.0, 7.01], [7.48, 5.94, 8.2], [10.18, 8.39, 9.32], [8.85, 6.37, 10.56], [8.81, 8.81, 11.58], [10.19, 6.77, 12.89], [8.88, 8.8, 14.15], [8.85, 6.34, 15.22], [10.21, 8.39, 16.43], [7.49, 5.94, 17.56], [8.85, 7.99, 18.74], [8.84, 5.53, 19.89], [10.21, 7.58, 21.05], [7.48, 5.13, 22.2], [8.84, 7.18, 23.42], [10.19, 2.67, 2.35], [8.83, 0.62, 3.56], [11.55, 3.07, 4.7], [10.19, 1.03, 5.88], [10.19, 3.48, 7.02], [8.82, 1.43, 8.2], [11.56, 3.88, 9.34], [10.17, 1.86, 10.54], [10.18, 4.31, 11.6], [11.58, 2.31, 12.91], [10.18, 4.3, 14.18], [10.21, 1.83, 15.21], [11.57, 3.88, 16.43], [8.84, 1.42, 17.56], [10.2, 3.48, 18.74], [10.2, 1.02, 19.89], [11.56, 3.07, 21.06], [8.84, 0.62, 22.2], [10.2, 2.67, 23.42], [2.16, 4.32, 11.62]]}, "run_times": ["search for forms and paths on the learned potential PET-MAD, 11 runs (107 to 154 atoms): 2 to 3,518 s each on 8 vCPUs (AMD EPYC, Intel Xeon).", "search for forms and paths on the learned potential PET-MAD, 2 runs (153 to 155 atoms): 1,477 to 6,908 s each on 16 vCPUs (AMD EPYC, Intel Xeon).", "force constants on the learned potential PET-MAD, from which DFT's optimiser starts, 7 runs (153 to 154 atoms): 65 to 237 s each on 8 vCPUs (AMD EPYC, Intel Xeon).", "r²SCAN relaxations of forms, paths and saddles in the DFT code, 8 runs (153 to 154 atoms): 26 to 81 s each on one H100.", "r²SCAN single point, with a search for lower electronic states, in the DFT code, 18 runs (107 to 154 atoms): 42 to 97 s each on one H100.", "PBEsol stresses of the perfect crystal, for its lattice, in the DFT code (1 atoms): 5 s on 16 vCPUs (AMD EPYC).", "PBEsol single point, with a search for lower electronic states, in the DFT code, 5 runs (153 to 154 atoms): 26 to 34 s each on one H100.", "RPBE stresses of the perfect crystal, for its lattice, in the DFT code (1 atoms): 5 s on 16 vCPUs (AMD EPYC).", "RPBE single point, with a search for lower electronic states, in the DFT code, 5 runs (153 to 154 atoms): 27 to 37 s each on one H100.", "r²SCAN single point, with a search for lower electronic states, in the DFT code, 2 runs (108 to 154 atoms): 49 to 67 s each on one H200.", "PBEsol single point, with a search for lower electronic states, in the DFT code (154 atoms): 23 s on one H200.", "RPBE single point, with a search for lower electronic states, in the DFT code (154 atoms): 34 s on one H200.", "r²SCAN relaxations of forms, paths and saddles in the DFT code, 5 runs (107 to 108 atoms): 412 to 1,218 s each on 8 vCPUs (AMD EPYC 9755).", "PBEsol single point, with a search for lower electronic states, in the DFT code, 5 runs (107 to 108 atoms): 208 to 296 s each on 8 vCPUs (AMD EPYC, AMD EPYC 9755).", "RPBE single point, with a search for lower electronic states, in the DFT code, 5 runs (107 to 108 atoms): 258 to 672 s each on 8 vCPUs (AMD EPYC, AMD EPYC 9755)."]}